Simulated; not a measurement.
{"formula": "NaClO3", "space_group": "P2_13", "property": "the elastic constants, and the bulk, shear and Young's moduli, in a hybrid", "method": {"name": "small strains in a hybrid, starting from the crystal as relaxed in r²SCANh", "program": "dft", "run_in": "r²SCANh", "as_run": ["The DFT code strained the relaxed crystal in r²SCANh. Its stresses are corrected for a coarse k-mesh by runs of r²SCAN."], "in_general": "The crystal is strained slightly along each independent direction, in the hybrid that relaxed it and its own magnetic order. Each cell's atoms are relaxed on a coarse k-mesh, and r²SCAN's change of stress on a fine one corrects for that, except in a magnetic or correlated insulator, or where a strain nearly closes r²SCAN's gap. The moduli are Hill's means at 0 K. The DFT code relaxes the crystal and each strained cell's atoms, and gives the stresses. Our own scripts combine them and fit the constants."}, "notes": ["The DFT code strained the relaxed crystal in r²SCANh. Its stresses are corrected for a coarse k-mesh by runs of r²SCAN."], "structure": {"cell": {"a": 6.523}, "sites": [["Na", "4a", 0.0693, 0.0693, 0.0693], ["Cl", "4a", 0.4152, 0.4152, 0.4152], ["O", "12b", 0, 0.1988, 0.4069]], "relaxed_in": "r²SCANh", "starting_structure": "a measured one from the Crystallography Open Database"}, "values": {"bulk_modulus_in_GPa": 31, "shear_modulus_in_GPa": 16, "Young's_modulus_in_GPa": 41}, "notes_on_the_results": {"notes": ["Elastic constants in GPa (atoms relaxed under strains of about 1%): C₁₁ = 59.6, C₁₂ = 17.0, C₄₄ = 13.2.", "A polycrystal, by Hill's mean: bulk modulus 31.2 GPa, shear modulus 16.0 GPa, Young's modulus 41.1 GPa, Poisson's ratio 0.28.", "Held at the hybrid's lattice and not its own, and with its atoms relaxed, r²SCAN gives a bulk modulus of 31.9 GPa and a shear modulus of 16.0 GPa."]}, "run_times": {"this_calculation": ["r²SCAN relaxation in a fixed cell for the elastic constants, 3 runs (20 atoms, 5×5×5 k-mesh): from 12 s (5 steps) to 1.8 min (9 steps) on 16 vCPUs, summing to 3.0 min.", "r²SCANh relaxation in a fixed cell for the elastic constants, 2 runs (20 atoms, 3×3×3 k-mesh): 2.9 min (4 steps) and 4.6 min (5 steps) on 16 vCPUs (AMD EPYC).", "r²SCAN single point for the elastic constants, 2 runs (20 atoms, 3×3×3 k-mesh): 6 s each on 4 vCPUs (AMD EPYC).", "r²SCAN single point for the elastic constants, 2 runs (20 atoms, 5×5×5 k-mesh): 6 to 10 s each on 16 vCPUs.", "Together these used 2.9 vCPU-hours."]}}